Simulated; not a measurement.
{"formula": "SrMgPd2Si2", "space_group": "P-3m1", "property": "plasma frequency and Fermi velocity", "method": {"name": "r²SCAN", "program": "The DFT code and BoltzTraP2 26.3.1", "known_error": "In our tests on 28 metals, its plasma frequencies missed the measured ones by 13% in the median and were mostly too high, most of all in the magnets Fe and FeSn, at 1.7 and 2.6 times the measured."}, "notes": ["BoltzTraP2 interpolated the bands from 211 irreducible k-points. The sums over the Fermi surface are at 300 K, without spin–orbit coupling. The plasma frequency is Drude's, unscreened. All electrons are taken to have one mean free path λ, which isn't calculated. Correlations that make electrons heavier are left out."], "values": {"plasma_frequency_eV": 5.4, "rms_fermi_velocity_1e5_m_per_s": 7.45, "resistivity_times_mean_free_path_1e-16_ohm_m2": 13.5, "lowest_plasma_frequency_eV": 1.73, "highest_plasma_frequency_eV": 6.5, "resistivity_times_mean_free_path_along_best_axis_1e-16_ohm_m2": 9.57, "resistivity_times_mean_free_path_along_worst_axis_1e-16_ohm_m2": 73.9}, "structure": {"cell": {"a": 4.288, "c": 7.312}, "sites": [["Sr", "1a", 0, 0, 0], ["Mg", "1b", 0, 0, 0.5], ["Pd", "2d", "1/3", "2/3", 0.3404], ["Si", "2d", "1/3", "2/3", 0.6962]], "relaxed_in": "r²SCAN", "starting_structure": "a calculated one from the Alexandria database"}, "ground_state": {"method": "r²SCAN", "program": "dft", "energy_above_hull_meV_per_atom": 14, "magnetic_order": "none"}, "notes_on_the_results": {"notes": ["The plasma frequency is 6.50 eV in the ab plane and 1.73 along c, with a root mean square of 5.40. On their own k-mesh, these sums have 0.39 states per eV and atom at the Fermi level.", "The resistivity times λ is 9.57 × 10⁻¹⁶ Ω m² in the ab plane and 73.9 along c, with a harmonic mean of 13.5."]}, "run_times": {"this_property": ["r²SCAN single point with band energies, 2 runs (6 atoms, 450 k-points): 11 s (bands at 94 k-points) and 15 s (bands at 211 k-points) on 4 vCPUs (AMD EPYC).", "r²SCAN single point with band energies (6 atoms, 450 k-points, bands at 320 k-points): 10 s on 16 vCPUs (AMD EPYC).", "BoltzTraP2, band interpolation and Boltzmann transport, 2 runs (6 atoms, 5 bands): 13 s (211 irreducible k-points) and 15 s (94 irreducible k-points) on 4 vCPUs (AMD EPYC).", "Together these used 6.3 vCPU-minutes."]}}